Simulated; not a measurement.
{"formula": "ZnGe2VO6", "space_group": "P2_1/c", "property": "altermagnetism and spin splitting", "method": {"name": "r²SCAN+U (U = 1 eV on V)", "program": "dft", "known_error": "Its classing of a given order agreed with a second analysis for all 137 antiferromagnets in our tests, so it is as sure as the calculated order and structure."}, "notes": ["The remaining notes are on the crystal's structure and ground state.", "In our tests on oxides, the gap in r²SCAN with a U missed measured ones by 0.5 eV on average, and was about as often too wide as too narrow.", "r²SCAN+U can choose the wrong magnetic order, or give one to a crystal that really has none."], "caution": "Some of these results are doubtful; see the notes after them.", "structure": {"cell": {"a": 9.745, "b": 9.194, "c": 5.402, "beta": 103.34}, "sites": [["Zn", "4e", 0.2425, 0.0048, 0.4563], ["Ge", "4e", 0.0599, 0.1625, 0.822], ["Ge", "4e", 0.4531, 0.1575, 0.2562], ["V", "4e", 0.247, 0.6605, 0.4653], ["O", "4e", 0.1122, 0.1834, 0.1611], ["O", "4e", 0.1249, 0.6614, 0.7506], ["O", "4e", 0.1415, 0.0122, 0.7308], ["O", "4e", 0.3635, 0.6606, 0.18], ["O", "4e", 0.371, 0.5097, 0.7126], ["O", "4e", 0.3829, 0.2147, 0.5165]], "relaxed_in": "r²SCAN+U (U = 1 eV on V)", "starting_structure": "a calculated one from the Materials Project"}, "values": {"is_altermagnet": false, "largest_spin_moment_within_a_sphere_μB": 2.23, "best_other_order_less_best_altermagnet_meV_per_magnetic_atom": -0.6}, "ground_state": {"method": "r²SCAN+U", "program": "dft", "energy_above_hull_meV_per_atom": 76, "magnetic_order": "antiferromagnetic"}, "notes_on_the_results": {"notes": ["In the calculated order, spins are opposed in all of the V–V pairs at 3.16 Å. The real crystal's pattern can be another.", "It isn't an altermagnet, since an inversion takes one spin's atoms to the other's, which makes the two spins' bands the same at every k-point. Of the orders that were searched, the best altermagnet lies within 1 meV per V of it, which is too close to rank. That compares the best order of each sort on the structure and k-points of the search's rougher runs, and so leaves out what each gains by relaxing.", "The remaining notes are on the crystal's structure and ground state.", "Another structure of this formula, one from the Materials Project in space group C2/c, lies 6 meV per atom below the crystal."]}}